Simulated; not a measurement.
{"formula": "Y2Ti2GeSi", "space_group": "P4mm", "property": "relaxed structure and formation energy", "method": {"name": "r²SCAN", "program": "dft", "known_error": "On alloys and other crystals with few anions or none in our tests, it missed measured formation enthalpies by 0.05 eV per atom and volumes by 1.5% on average. Its competing phases and elements may have used any of our builds. Put on one zero, their energies agreed within 0.13 meV per atom in nine of ten, but about one magnetic run in fifty ended in another state."}, "notes": ["A learned potential took the relaxation's first steps, and DFT finished it. No distortion of lower symmetry was looked for, except any that an order of spins or orbitals brings, so the crystal may be unstable against one.", "The hull is built from a list of measured and predicted phases of these elements, in the same method. Most of those were relaxed by a learned potential and then loosely by DFT, which in a few left the potential's cell as it was.", "In our tests the cohesive energies of 22 transition metals missed by 0.4 eV per atom on average, and a compound carries its elements' errors in proportion.", "The states at the Fermi level are averaged over about 0.1 eV.", "A label such as Y1 counts that element's sites, in the structure's order.", "Our list of phases has no other structure of this formula, so none was compared.", "r²SCAN can give a metal moments that are too large, or that the real one lacks, and can choose the wrong order."], "structure": {"cell": {"a": 4.032, "c": 7.707}, "sites": [["Y", "1a", 0, 0, 0], ["Y", "1b", 0.5, 0.5, 0.3033], ["Ti", "2c", 0.5, 0, 0.6555], ["Ge", "1a", 0, 0, 0.4133], ["Si", "1b", 0.5, 0.5, 0.8893]], "relaxed_in": "r²SCAN", "before_relaxation": {"source": "a calculated one from the Open Quantum Materials Database", "space_group": "P4mm", "cell": {"a": 4.046, "c": 7.632}, "sites": [["Y", "1a", 0, 0, 0], ["Y", "1b", 0.5, 0.5, 0.3132], ["Ti", "2c", 0.5, 0, 0.6626], ["Ge", "1a", 0, 0, 0.4169], ["Si", "1b", 0.5, 0.5, 0.8964]]}}, "values": {"formation_energy_eV_per_atom": -0.782, "energy_above_hull_meV_per_atom": 0, "cohesive_energy_eV_per_atom": 5.14, "band_gap_eV": 0.0, "states_at_fermi_level_per_eV_per_atom": 0.3, "unenhanced_sommerfeld_coefficient_mJ_per_K2_per_mol_of_atoms": 0.7, "density_g_per_cm3": 4.96, "volume_Å3_per_atom": 20.89, "magnetic_order": "antiferromagnetic", "kind_of_order_is_decided_in_this_method": true, "net_moment_μB_per_formula_unit": 0.0, "dimensions_of_bonding": 3, "is_polar": true, "nearest_neighbours_Å": {"Ti–Si": 2.7, "Ti–Ge": 2.75, "Y–Ge": 2.97, "Y–Si": 2.98}, "neighbours": {"Y1": "4 Si at 2.98 Å, 1 Ge at 3.19 Å, 4 Ti at 3.33 Å and 4 Y at 3.69 Å", "Y2": "4 Ge at 2.97 Å, 1 Si at 3.19 Å, 4 Ti at 3.38 Å and 4 Y at 3.69 Å", "Ti": "2 Si at 2.70 Å, 2 Ge at 2.75 Å, 4 Ti at 2.85 Å and 4 Y (2 at 3.33 and 2 at 3.38 Å)", "Ge": "4 Ti at 2.75 Å and 5 Y (4 at 2.97 and 1 at 3.19 Å)", "Si": "4 Ti at 2.70 Å and 5 Y (4 at 2.98 and 1 at 3.19 Å)"}, "lowest_mixture_of_other_formulas": [{"formula": "YTiGe", "space_group": "P4/nmm", "share_of_atoms": 0.5, "formation_energy_eV_per_atom": -0.813, "structure_is_from": "the Materials Project"}, {"formula": "YTiSi", "space_group": "P4/nmm", "share_of_atoms": 0.5, "formation_energy_eV_per_atom": -0.741, "structure_is_from": "the Materials Project"}], "energy_above_that_mixture_meV_per_atom": -5}, "notes_on_the_results": {"notes": ["The formation energy is relative to hcp Y (ferromagnetic in r²SCAN, unlike the real metal; the moments lower that metal by about 40 meV per Y atom), ω-Ti (lower in r²SCAN than its usual form), diamond Ge and diamond Si.", "Its electrons could fill whole bands, but these overlap the next by at least 0.97 eV."]}, "run_times": {"relaxation_and_ground_state": ["The learned potential PET-MAD, first guess at the structure, which DFT may not use (6 atoms): 14 s on 4 vCPUs (Intel Xeon).", "r²SCAN single point, 9 runs: from 10 s (6 atoms, 384 k-points, light settings) to 35 s (6 atoms, 720 k-points, spin-polarised) on 4 vCPUs (AMD EPYC), summing to 3.3 min.", "r²SCAN single point, 7 runs (spin-polarised): from 13 s (12 atoms, 392 k-points) to 37 s (12 atoms, 432 k-points) on 16 vCPUs (AMD EPYC), summing to 2.9 min.", "r²SCAN relaxation, 2 runs (spin-polarised): 17 s (6 atoms, 294 k-points, 6 steps) and 73 s (12 atoms, 147 k-points, 7 steps) on 16 vCPUs (AMD EPYC).", "r²SCAN single point, 2 runs (spin-polarised, light settings): 74 s (12 atoms, 196 k-points) and 75 s (6 atoms, 384 k-points) on 4 vCPUs (AMD EPYC).", "r²SCAN single point with band energies (12 atoms, 392 k-points, bands at 103 k-points, spin-polarised): 30 s on 16 vCPUs (AMD EPYC).", "Together these used 1.7 vCPU-hours."]}}